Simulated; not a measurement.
{"title": "Later ligand exchange, on hydroxylated α-Al₂O₃(0001), with 15.3 bridging OH per nm²: first Si₂Cl₆ binds at O–H and loses Cl as HCl; and in this step the grafted group loses Cl as HCl to another O–H", "sort": "later ligand exchange", "process": "Steps of this sort occur in a precursor's half-cycle of atomic layer deposition. These molecules and this surface are one of many combinations that were calculated for comparison, and need not be a working process.", "equation": "O–H* + O–Si(SiCl₃)Cl₂* → (O)₂Si(SiCl₃)Cl* + HCl", "notation": "A star marks what is bound to the surface. The atoms before a grafted atom count the surface's hydrogens that its ligands have taken, and it may be bonded to more. SiCl₃ is trichlorosilyl.", "surface": "hydroxylated α-Al₂O₃(0001), with 15.3 bridging OH per nm², carrying the product of O–H* + Si₂Cl₆ → O–Si(SiCl₃)Cl₂* + HCl. Its Si atom is bonded to one O and two OH of the face's own", "molecules": ["Si₂Cl₆, hexachlorodisilane (HCDS)", "HCl, hydrogen chloride"], "series": [{"series": "on several surfaces: first Si₂Cl₆ binds at X–H and loses Cl as HCl; and in this step the grafted group loses Cl as HCl to another X–H", "what_changes": "the surface", "here": "hydroxylated α-Al₂O₃(0001), with 15.3 bridging OH per nm²"}, {"series": "on hydroxylated α-Al₂O₃(0001), with 15.3 bridging OH per nm²: first a precursor of Si binds at O–H and loses Cl as HCl; and in this step the grafted group loses Cl as HCl to another O–H", "what_changes": "the rest of the precursor", "here": "Si₂Cl₆"}, {"series": "on hydroxylated α-Al₂O₃(0001), with 15.3 bridging OH per nm²: Si₂Cl₆ loses one Cl after another, the first as it arrives from the gas", "what_changes": "the number of ligands already lost", "here": 1}], "method": {"slab": "The slab was cut from the bulk crystal, with 4 Al–O₃–Al layers, of which the lowest is held. Each outer Al was replaced by three H. Its back is bare and relaxed. The cell has r²SCAN+rVV10's own lattice constants. For this record DFT relaxed all but the 35 held atoms of the slab's 160 (Al₄₉Si₂H₂₀O₈₄Cl₅), in a periodic cell of 12.58 by 12.58 Å at 120° (1.37 nm²) that is 25 Å high.", "dft": "Plane-wave PAW DFT in our DFT code, with a cutoff of 540 eV (around which the plane waves fade out), the Γ point alone, Gaussian smearing of 0.01 eV and a dipole correction. Each gas is one molecule in a box, at the same cutoff. Structures were converged on r²SCAN+rVV10's own forces, to 0.03 eV/Å unless a doubt says otherwise, by our optimiser, in which a learned potential only chooses the next point. Each energy is then a single point with a search for lower electronic states, magnetic ones included. The values in HSE06-D3(BJ), rev-vdW-DF2, RPBE and ωB97M-V are such single points on r²SCAN+rVV10's structures, and not those methods' own minima or saddles. RPBE has no dispersion term, so can put a state that dispersion binds, as it does a large adsorbed molecule, far too high.", "search": "Paths were searched with the potential PET-MAD (PET-MAD-S 1.6, learned from r²SCAN without spin), with D3(BJ) added. From 20 choices of reacting atoms it relaxed 193 poses with the bonds half made, tried to climb from 32 of them to saddles, and drove the bonds from 20 other starts, and found 28 paths, repeats included. The choices were of these sorts: at an OH bonded to two Al and one Si, with that group's own hydrogen; at an OH bonded to two Al, with that group's own hydrogen; at an OH bonded to two Al and one Si, with the proton of a neighbour, an OH bonded to two Al; at an OH bonded to two Al, with the proton of a neighbour, an OH bonded to two Al; at an OH bonded to two Al and one Si, with the proton of a neighbour, an OH bonded to two Al and one Si. A second learned potential made 152 further searches for saddles. The path that is given began as the second potential's proposal. 7 of the lowest paths were then tried in DFT. The record gives one that runs downhill from the gas if there is one, and otherwise the lowest, preferring those without side reactions. Each saddle has a negative curvature in DFT, and was followed down on both sides. A lower path, or another reaction altogether, may exist.", "zero_point_terms": "They are harmonic, from the vibrations of 9 atoms at and around the reacting bonds, with all the others held. Each is for r²SCAN+rVV10's own states, and needn't suit a method whose value is between others.", "warnings": "The optimiser's points go through the program's interface for dynamics, which can warn of a trajectory's energy whenever the search jumps to an unrelated structure. A real change of electronic state at a given structure shows against its single point, and is then listed as a doubt."}, "known_errors": ["This sort of step missed our check against measurements. Against 4 measured apparent activation energies, of silanes with silica's OH and of water with Al–CH₃, with zero-point terms added, r²SCAN+rVV10 was off by 0.27 eV on average (31% of their mean size), and too low in 2. On the same structures the error was 0.26 eV (30%) in HSE06-D3(BJ), 0.28 eV (33%) in rev-vdW-DF2, 0.48 eV (56%) in RPBE. Of 5 differences over 0.3 eV between those cases, r²SCAN+rVV10 had the right sign in 3, and was off by 0.45 eV (55%) on average. One reference was measured in supercritical CO₂, and one is our slope through two measured rates. No barrier of a metal precursor, or on a nitride, was checked. As a rough test of energies, one molecule's ligand exchanges in r²SCAN+rVV10 released this share of a whole cycle's measured heat, which includes the film's condensation: 72% for Al₂O₃.", "In 97 random steps of this kind, searched with one potential, a second search with twice the tries found a path more than 0.1 eV lower, or one with no barrier, in 16, where barriers averaged 0.9 eV. Three slower ones hadn't ended, and neither search can find a mechanism that wasn't among its routes.", "On our structures, mostly of non-metals, VASP's single points repeated 133 of r²SCAN+rVV10's barriers to 0.008 eV on average (1% of their mean size), and 159 reaction energies to 0.012 eV (1%). A finer k-mesh moved such values by under 0.01 eV on average (under 1%), and by 0.17 eV at most.", "Energies are electronic ones, extrapolated to no smearing, with no zero-point, thermal or entropy terms and no spin–orbit coupling. They hold for this slab and coverage, and the slab's size wasn't varied for this case."], "doubts": ["Some of these results are doubtful; see the notes after them."], "reacting_bonds": {"site_and_mechanism": "at an OH bonded to two Al and one Si, with the proton of a neighbour, an OH bonded to two Al", "bonds_to_form": ["H134–Cl159"], "bonds_to_break": ["O113–H134", "Si154–Cl159"]}, "outcome": "Two saddles were found on the path. After that the atoms had to be dragged into the product's bonding, and fell out of it when they were let go, so the path's end is no minimum. The path's end lies 0.26 eV above saddle 2, so the whole step needs more than its barrier. The path's largest rise is from the surface before the step to the products apart.", "values": [{"quantity": "barrier, for a part of the step", "definition": "The energy of saddle 2 less that of the surface before the step. It's the path's largest rise from a minimum to a later saddle. In RPBE, another of the path's saddles or minima gives a larger value, which is the one given.", "eV": {"r²SCAN+rVV10": 0.4, "HSE06-D3(BJ)": 0.45, "rev-vdW-DF2": 0.37, "RPBE": 0.37, "ωB97M-V": 0.5}, "agreement": "The slab's 4 methods with dispersion span 0.13 eV, or 32% of r²SCAN+rVV10's value.", "zero_point_term_to_add_eV": {"r²SCAN+rVV10": -0.11}}, {"quantity": "largest rise", "definition": "Each method's own largest rise from one state to a later one, between the reactants and the products, among the states that it calculated. In r²SCAN+rVV10 it's from the surface before the step to the products apart.", "eV": {"r²SCAN+rVV10": 0.95, "HSE06-D3(BJ)": 0.99, "rev-vdW-DF2": 0.88, "RPBE": 0.37, "ωB97M-V": 0.9}, "agreement": "The slab's 4 methods with dispersion span 0.11 eV, or 12% of r²SCAN+rVV10's value.", "zero_point_term_to_add_eV": {"r²SCAN+rVV10": -0.14}}, {"quantity": "reaction energy", "definition": "The energy of the products apart less that of the surface before the step. It's negative where the step releases energy. The surface after was relaxed from this path's end, and may not be in its lowest form.", "eV": {"r²SCAN+rVV10": 0.95, "HSE06-D3(BJ)": 0.99, "rev-vdW-DF2": 0.88, "RPBE": 0.18, "ωB97M-V": 0.9}, "agreement": "The slab's 4 methods with dispersion agree on the sign, and span 0.11 eV, or 12% of r²SCAN+rVV10's value. RPBE, without dispersion, has the same sign as r²SCAN+rVV10.", "zero_point_term_to_add_eV": {"r²SCAN+rVV10": -0.14}}, {"quantity": "reaction energy to the lowest product found", "definition": "The same equation's energy, to the lowest product of a separate search over sites and conformers, which a learned potential proposed and DFT relaxed. No path to that product was calculated. This case's series take this value. Its route or site, before it relaxed: with the Si set on three O of the face's, in a search over the places beside its anchor. In it O121 is bonded to Si154, Al107 and Al100; O128 is bonded to H150, Al109 and Al100; Si154 is bonded to O114, O121, Cl160, Si156 and Al100.", "eV": {"r²SCAN+rVV10": 0.68, "HSE06-D3(BJ)": 0.72, "rev-vdW-DF2": 0.63, "RPBE": -0.05, "ωB97M-V": 0.64}, "agreement": "The slab's 4 methods with dispersion agree on the sign, and span 0.09 eV, or 13% of r²SCAN+rVV10's value. RPBE, without dispersion, has the opposite sign to r²SCAN+rVV10."}], "notes": ["Where two minima follow each other on the path, the saddle between them wasn't located. They can differ in conformation or in bonding.", "No rate is given, since the barrier or the vibrations that were calculated don't support one."], "states": {"about": "All of these are r²SCAN+rVV10's, unless a key names another method. An atom's number is its place in the cell, and a bonded neighbour is any atom within about 1.3 times the sum of the covalent radii, which at a saddle can be a mere contact. Energies count from the surface before the step, with any arriving gas far away. An imaginary wavenumber is from DFT's curvature along a direction that the optimiser's model gave, so its size is a lower limit. Stiff vibrations are the harmonic ones above 1300 cm⁻¹, of the atoms around the reacting bonds alone. A slab's gap and edges are those of the whole thin slab at its k-points, surface states and underside included, so they aren't the material's own. Where a molecule has no bound empty level, its LUMO is a state of its box. The dipole is the whole cell's, and is positive where its positive end is on top.", "in_order": [{"state": "the surface before the step", "is": "a minimum", "energy_eV": 0.0, "lengths_Å": {"H134–Cl159": 2.31, "O113–H134": 0.97, "Si154–Cl159": 2.27}, "stiff_vibrations_per_cm": [3389, 3695], "bonded_neighbours_Å": {"O113": "H134 0.97, Al109 1.83, Al99 1.98", "H134": "O113 0.97", "Si154": "O114 1.70, O121 1.92, O128 1.93, Cl160 2.19, Cl159 2.27, Si156 2.41", "Cl159": "Si154 2.27"}, "bader_charges_e": {"O113": -1.46, "H134": 0.6, "Si154": 2.81, "Cl159": -0.76}, "gap_eV": {"r²SCAN+rVV10": 4.99, "HSE06-D3(BJ)": 5.51}, "band_edges_from_the_vacuum_eV": {"r²SCAN+rVV10": {"highest_filled": -7.02, "lowest_empty": -2.03}, "HSE06-D3(BJ)": {"highest_filled": -7.52, "lowest_empty": -2.01}}, "dipole_e_Å": -0.62}, {"state": "the path's start", "is": "a minimum", "energy_eV": 0.0, "lengths_Å": {"H134–Cl159": 2.3, "O113–H134": 0.97, "Si154–Cl159": 2.28}}, {"state": "saddle 1", "is": "a saddle", "energy_eV": 0.39, "lengths_Å": {"H134–Cl159": 2.03, "O113–H134": 0.99, "Si154–Cl159": 2.35}, "angles_deg": {"O113–H134–Cl159": 137, "Si154–Cl159–H134": 93}, "imaginary_wavenumber_per_cm": 317, "stiff_vibrations_per_cm": [1565, 1672, 3275], "bonded_neighbours_Å": {"O113": "H134 0.99, H140 1.12, Al109 1.88, Al99 2.20", "H134": "O113 0.99", "Si154": "O114 1.71, O121 1.81, O128 1.95, Cl160 2.22, Cl159 2.35, Si156 2.41, Al100 2.62", "Cl159": "Si154 2.35"}, "bader_charges_e": {"O113": -1.4, "H134": 0.62, "Si154": 2.83, "Cl159": -0.74}, "gap_eV": {"r²SCAN+rVV10": 4.9, "HSE06-D3(BJ)": 5.41}, "dipole_e_Å": -0.69, "other_bonds_since_the_reactants": "O113–H140 formed, and O121–H140 parted"}, {"state": "intermediate 1", "is": "a minimum", "energy_eV": 0.33, "lengths_Å": {"H134–Cl159": 1.86, "O113–H134": 1.03, "Si154–Cl159": 2.45}, "other_bonds_since_the_reactants": "O113–H140 formed, and O121–H140 parted"}, {"state": "saddle 2", "is": "a saddle", "energy_eV": 0.4, "lengths_Å": {"H134–Cl159": 1.59, "O113–H134": 1.17, "Si154–Cl159": 3.33}, "angles_deg": {"O113–H134–Cl159": 162, "Si154–Cl159–H134": 75}, "imaginary_wavenumber_per_cm": 18, "stiff_vibrations_per_cm": [1614, 3388], "bonded_neighbours_Å": {"O113": "H140 0.99, H134 1.17, Al109 1.86, Al99 2.03", "H134": "O113 1.17, Cl159 1.59", "Si154": "O114 1.65, O121 1.70, O128 1.92, Cl160 2.19, Si156 2.40, Al100 2.53", "Cl159": "H134 1.59"}, "bader_charges_e": {"O113": -1.41, "H134": 0.56, "Si154": 2.79, "Cl159": -0.68}, "gap_eV": {"r²SCAN+rVV10": 5.08, "HSE06-D3(BJ)": 5.64}, "dipole_e_Å": -0.66, "other_bonds_since_the_reactants": "O113–H140 formed, and O121–H140 parted"}, {"state": "intermediate 2", "is": "a minimum", "energy_eV": 0.23, "lengths_Å": {"H134–Cl159": 1.73, "O113–H134": 1.09, "Si154–Cl159": 4.49}, "other_bonds_since_the_reactants": "O113–H140 formed, and O121–H140 and O128–Si154 parted"}, {"state": "the path's end", "is": "no minimum, but the point to which the atoms were dragged", "energy_eV": 0.66, "lengths_Å": {"H134–Cl159": 1.29, "O113–H134": 2.79, "Si154–Cl159": 5.04}, "other_bonds_since_the_reactants": "O113–H140 formed, and O121–H140 and O128–Si154 parted"}, {"state": "the surface after the step", "is": "a minimum", "stiff_vibrations_per_cm": [3689], "bonded_neighbours_Å": {"O113": "H140 0.97, Al109 1.80, Al99 1.91", "Si154": "O114 1.61, O121 1.63, Cl160 2.07, Si156 2.41"}, "bader_charges_e": {"O113": -1.5, "Si154": 2.86}, "gap_eV": {"r²SCAN+rVV10": 4.93, "HSE06-D3(BJ)": 5.98}, "band_edges_from_the_vacuum_eV": {"r²SCAN+rVV10": {"highest_filled": -6.67, "lowest_empty": -1.74}, "HSE06-D3(BJ)": {"highest_filled": -7.44, "lowest_empty": -1.46}}, "dipole_e_Å": 0.01, "other_bonds_since_the_reactants": "O113–H140 formed, and O121–H140 and O128–Si154 parted"}, {"state": "the leaving gas", "is": "a molecule of HCl", "lengths_Å": {"H134–Cl159": 1.28}, "stiff_vibrations_per_cm": [2971], "bonded_neighbours_Å": {"H134": "Cl159 1.28", "Cl159": "H134 1.28"}, "bader_charges_e": {"H134": 0.29, "Cl159": -0.29}, "homo_lumo_gap_eV": {"r²SCAN+rVV10": 7.77, "HSE06-D3(BJ)": 8.29}}]}, "structures": {"about": "Positions in Å of the reacting groups and the atoms that hold them, with the vacuum along +z. The slab is periodic in its plane, so two bonded atoms may be printed a cell apart. The minima and saddles are r²SCAN+rVV10's.", "the path's start": "Al99 2.68 0.51 11.39; Al100 1.79 5.25 11.18; Al109 3.59 3.12 11.70; O113 2.36 2.07 12.55; O114 1.62 6.52 12.63; O121 0.76 4.32 12.66; O128 3.17 4.68 12.70; H134 2.56 1.96 13.49; H140 1.10 3.39 12.66; Si154 1.81 5.37 13.87; Si156 0.10 5.87 15.49; Cl159 2.04 3.48 15.13; Cl160 3.27 6.40 15.13", "saddle 1": "Al99 2.68 0.48 11.33; Al100 1.79 5.23 11.19; Al109 3.63 3.16 11.67; O113 2.28 2.24 12.59; O114 1.60 6.51 12.62; O121 0.81 4.24 12.64; O128 3.19 4.69 12.68; H134 2.44 2.21 13.56; H140 1.50 3.05 12.56; Si154 1.72 5.29 13.81; Si156 0.05 5.79 15.47; Cl159 2.06 3.40 15.16; Cl160 3.18 6.35 15.11", "saddle 2": "Al99 2.70 0.47 11.36; Al100 1.77 5.22 11.17; Al109 3.59 3.13 11.68; O113 2.34 2.07 12.56; O114 1.61 6.61 12.65; O121 0.77 4.35 12.62; O128 3.12 4.65 12.67; H134 2.23 2.10 13.72; H140 1.42 2.38 12.38; Si154 1.65 5.33 13.69; Si156 0.11 5.57 15.52; Cl159 1.66 2.36 15.19; Cl160 3.20 5.89 15.14", "the surface after the step": "Al99 2.69 0.52 11.41; Al100 1.84 5.17 11.24; Al109 3.57 3.09 11.72; O113 2.44 2.00 12.59; O114 1.61 6.68 12.78; O121 0.65 4.40 12.77; O128 3.16 4.67 12.48; H140 1.53 2.31 12.68; Si154 1.20 5.52 13.82; Si156 -0.45 6.13 15.46; Cl160 2.57 4.90 15.25"}, "notes_on_the_results": {"doubts": ["By intermediate 1, O121–H140 parted too. The equation doesn't show that, and the energies include it.", "By intermediate 2, O128–Si154 parted too. The equation doesn't show that, and the energies include it.", "Another proposed path, which might be lower, came to nothing in DFT. The path has a hump, at which no saddle was found."]}, "run_times": ["search for the lowest product with the learned potential PET-MAD and D3(BJ), 2 runs (160 to 162 atoms): 527 to 566 s each on 16 vCPUs (AMD EPYC, Intel Xeon).", "first guesses at the step's saddles with the learned potential PET-MAD and D3(BJ), 2 runs (160 to 162 atoms): 520 to 556 s each on 16 vCPUs (AMD EPYC, Intel Xeon).", "relaxations with a learned potential, and not DFT, 2 runs (158 to 160 atoms): 31 to 45 s each on one shared H100.", "checks of the proposed structures with the learned potential PET-MAD and D3(BJ), 3 runs (160 to 162 atoms): 34 to 249 s each on 8 vCPUs (AMD EPYC, Intel Xeon).", "r²SCAN+rVV10 relaxation in our DFT code, with the learned potential PET-MAD choosing the steps, 14 runs (154 to 160 atoms): 34 to 112 s each on 16 vCPUs (AMD EPYC, Intel Xeon).", "r²SCAN+rVV10 single point in our DFT code, with a search for lower electronic states, 22 runs (154 to 160 atoms): 48 to 287 s each on 16 vCPUs (AMD EPYC, Intel Xeon).", "r²SCAN+rVV10 relaxation of a molecule in our DFT code, with the learned potential PET-MAD choosing the steps, 2 runs (2 to 8 atoms): 18 to 41 s each on 8 vCPUs (AMD EPYC, Intel Xeon).", "r²SCAN+rVV10 single point of a molecule in our DFT code, with a search for lower electronic states, 2 runs (2 to 8 atoms): 25 to 44 s each on 8 vCPUs (AMD EPYC, Intel Xeon).", "relaxations with the learned potential PET-MAD and D3(BJ), 2 runs (158 to 160 atoms): 289 to 296 s each on 16 vCPUs (AMD EPYC).", "search for the step's paths with the learned potential PET-MAD and D3(BJ) (160 atoms): 6,759 s on 16 vCPUs (AMD EPYC).", "searches for saddles and their ends with a learned potential, and not DFT, 3 runs (160 atoms): 23 to 520 s each on one shared H100.", "turning groups about their bonds, with no energies: 2 s on 4 vCPUs (AMD EPYC).", "r²SCAN+rVV10 search for saddles and their ends in our DFT code, with the learned potential PET-MAD choosing the steps (160 atoms): 5,677 s on 16 vCPUs (AMD EPYC).", "rev-vdW-DF2 single point in our DFT code, with a search for lower electronic states, 2 runs (158 to 160 atoms): 57 to 131 s each on 16 vCPUs (Intel Xeon).", "RPBE single point in our DFT code, with a search for lower electronic states, 2 runs (158 to 160 atoms): 57 to 89 s each on 16 vCPUs (Intel Xeon).", "HSE06-D3(BJ) single point in our DFT code, with a search for lower electronic states, 2 runs (158 to 160 atoms): 16 to 20 s each on one H100.", "ωB97M-V single point in our DFT code, with a search for lower electronic states, 2 runs (158 to 160 atoms): 30 to 34 s each on one H100.", "rev-vdW-DF2 single point of a molecule in our DFT code, with a search for lower electronic states (2 atoms): 29 s on 8 vCPUs (Intel Xeon).", "RPBE single point of a molecule in our DFT code, with a search for lower electronic states (2 atoms): 18 s on 8 vCPUs (Intel Xeon).", "HSE06-D3(BJ) single point of a molecule in our DFT code, with a search for lower electronic states (2 atoms): 31 s on 8 vCPUs (Intel Xeon).", "ωB97M-V single point of a molecule in our DFT code, with a search for lower electronic states (2 atoms): 82 s on 8 vCPUs (Intel Xeon).", "rev-vdW-DF2 single points on 3 structures in our DFT code, with a search for lower electronic states (160 atoms): 106 s on 16 vCPUs (AMD EPYC).", "RPBE single points on 3 structures in our DFT code, with a search for lower electronic states (160 atoms): 175 s on 16 vCPUs (Intel Xeon).", "HSE06-D3(BJ) single points on 3 structures in our DFT code, with a search for lower electronic states (160 atoms): 44 s on one H100.", "ωB97M-V single points on 3 structures in our DFT code, with a search for lower electronic states (160 atoms): 79 s on one H100.", "r²SCAN+rVV10 force constants by finite differences in our DFT code, 4 runs (158 to 160 atoms): 311 to 1,062 s each on 16 vCPUs (AMD EPYC).", "r²SCAN+rVV10 force constants by finite differences in our DFT code (2 atoms): 65 s on 8 vCPUs (Intel Xeon)."]}